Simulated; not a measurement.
{"material": "P4₂/mnm MgF₂(100) on P4₂/mnm RuO₂(100)", "what": "A dielectric film's permittivity, and the inverse capacitance of its ideal interface, calculated in r²SCAN+rVV10", "check_against_measurements": "The interface capacitance from this method failed its check against measurements, so it is only an ideal, abrupt interface's and shouldn't be taken for a real device's. On six measured capacitors it did worse than guessing, being about 60 m²/F too low for two of amorphous Al₂O₃, for which sapphire stood in, and from 7 too low to 9 too high for the others. The permittivities were far better than guessing, but also missed the bars that were set beforehand: the static one through a few crystals with soft modes, and the electronic one narrowly.", "cell": {"method": "Both lattices are from r²SCAN+rVV10 in VASP, and the electrode is strained to fit the film. This is the pair's smallest fit, whose faces needn't be those that would grow. The learned potential PET-MAD, with D3's dispersion, relaxed 32 placings and chose the endings and how the two lie. r²SCAN+rVV10 in our DFT code then relaxed the stack to 0.01 eV/Å, within any symmetry that it nearly had, and with the electrode's last 3 Å held where that potential left it. The DFT runs have no spin. It wasn't searched for unstable modes, and nothing tests whether the two would react.", "film": {"bulk_lattice_lengths_A": [4.586, 4.586, 3.027], "atoms": 30, "thickness_between_outer_atoms_A": 22.7, "plane_at_the_interface_before_relaxing": "1 F"}, "electrode": {"bulk_lattice_lengths_A": [4.469, 4.469, 3.11], "atoms": 18, "thickness_between_outer_atoms_A": 13.0, "plane_at_the_interface_before_relaxing": "1 O", "strain_in_the_plane": "+2.6% and −2.7%"}, "shortest_distance_across": "2.02 Å, from the electrode's O to the film's Mg"}, "definitions": "The permittivity is along the film's normal. For a film of thickness t, 1/C per area is t/(ε ε₀) plus this one interface's inverse capacitance, and a capacitor's other interface adds its own. t counts from where the film would begin if all its atoms had the density of its middle, and each Å by which that plane is moved into the film adds 11.29/ε m²/F. A negative value only means that the film acts thinner than t. The added oxide thickness is the same quantity in Å of SiO₂. The electrode's imperfect screening is included. A small part of that, the Fermi level's rise within its bands, was worked out from its levels outside the program. Here t counts from 0.27 Å above the electrode's highest atom. Our DFT code's own output counts t from the input's dielectric_boundary, midway between the two sides, and lacks that small part, so it prints another value.", "with_relaxed_ions": {"method": "r²SCAN+rVV10, on 9×6 k-points with 0.15 eV of Gaussian smearing. A charged sheet over the film draws in 3×10¹² electrons per cm², and the values come from a straight line through the potential's change in the film. The ions relax in its field, at 0 K, with the film free along its normal and in shear but clamped in its plane. Constant forces cancel those that the first relaxation left.", "program": "Our DFT code (PAW, 500 eV)", "known_error": "The permittivity was a median of 4% from measurements at room temperature, on 39 crystals, but four of the five measured above 30 came out 18 to 110% too high. The inverse capacitance failed its check, and in trials on about 40 stacks a thicker film, a tighter relaxation or an electrode's finer k-mesh moved it by up to 0.8 m²/F, but for one that then fell into another structure.", "errors_from_the_lines_bend_and_any_leak_alone": {"permittivity": 0.04, "inverse_capacitance_m2_per_F": 0.2}, "static_permittivity": 5.33, "inverse_interface_capacitance_m2_per_F": 2.3, "added_oxide_thickness_A": 0.8}, "with_frozen_ions": {"method": "r²SCAN+rVV10, on 9×6 k-points with 0.15 eV of Gaussian smearing. A charged sheet over the film draws in 3×10¹² electrons per cm², and the values come from a straight line through the potential's change in the film. The ions are frozen.", "program": "Our DFT code (PAW, 500 eV)", "known_error": "The permittivity was 5% too high on average, against 36 measured crystals. This inverse capacitance wasn't compared with measurements. A k-mesh twice as fine moved it by up to 0.3 m²/F on ten electrodes. VASP repeated it within 0.5 on five of the six stacks that had a value in both codes.", "errors_from_the_lines_bend_and_any_leak_alone": {"permittivity": 0.0002, "inverse_capacitance_m2_per_F": 0.008}, "electronic_permittivity": 1.96, "inverse_interface_capacitance_m2_per_F": 2.3, "added_oxide_thickness_A": 0.8}, "bulk_crystal": {"method": "The dielectric response of the film's bulk crystal in r²SCAN+rVV10, along the film's normal, at 0 K and in a fixed cell", "program": "our DFT code", "known_error": "Against measurements, the electronic value was 5% too high on average (41 crystals). The static one was a median of 5% off (43), but up to 60% too high where a mode is soft, and over three times too high in rutile.", "pressure_at_this_lattice_GPa": 1.2, "static_permittivity": 5.29, "electronic_permittivity": 1.96}, "structure": {"about": "As relaxed above. The first 30 atoms are the film's.", "cell_in_the_plane_A": [[3.027, 0.0], [0.0, 4.586]], "symbols": "F Mg F F Mg F F Mg F F Mg F F Mg F F Mg F F Mg F F Mg F F Mg F F Mg F O Ru O O Ru O O Ru O O Ru O O Ru O O Ru O", "positions_A": "3.03 1.60 42.23; 1.51 2.23 41.28; 3.03 3.31 40.45; 1.51 0.96 39.81; 3.03 0.00 38.95; 1.51 3.64 38.07; 0.00 1.35 37.52; 1.51 2.29 36.64; 0.00 3.21 35.74; 1.51 0.92 35.22; 0.00 0.00 34.32; 1.51 3.66 33.42; 0.00 1.37 32.91; 1.51 2.29 32.01; 0.00 3.21 31.11; 1.51 0.91 30.60; 0.00 0.00 29.70; 1.51 3.67 28.79; 0.00 1.38 28.30; 1.51 2.29 27.39; 0.00 3.20 26.48; 1.51 0.91 25.99; 0.00 0.00 25.08; 1.51 3.68 24.16; 0.00 1.39 23.69; 1.51 2.29 22.77; 0.00 3.19 21.84; 1.51 0.88 21.40; 3.03 0.02 20.47; 1.51 3.69 19.54; 1.51 3.94 6.00; 3.03 4.45 7.00; 1.51 0.84 7.87; 3.03 3.09 8.29; 1.51 2.23 9.22; 0.00 1.35 10.12; 1.51 3.63 10.54; 3.03 4.51 11.45; 1.51 0.81 12.34; 0.00 3.10 12.77; 1.51 2.22 13.66; 3.03 1.33 14.56; 1.51 3.63 15.00; 3.03 4.52 15.89; 1.51 0.82 16.78; 0.00 3.12 17.24; 1.51 2.17 18.07; 3.03 1.43 19.03"}, "run_times": ["structure search with the learned potential PET-MAD and D3 (48 atoms): 114 s on 16 vCPUs (AMD EPYC).", "r²SCAN+rVV10 relaxation of the stack in our DFT code (48 atoms): 56 s on 16 vCPUs (AMD EPYC).", "r²SCAN+rVV10 gating of the stack with frozen ions in our DFT code (48 atoms): 165 s on 16 vCPUs (AMD EPYC).", "r²SCAN+rVV10 gating of the stack with relaxed ions in our DFT code (48 atoms): 479 s on 16 vCPUs (AMD EPYC).", "r²SCAN+rVV10 dielectric response of the bulk crystal in our DFT code (6 atoms): 23 s on 16 vCPUs (AMD EPYC)."]}